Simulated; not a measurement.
{"formula": "Ba2TiVO6", "space_group": "I4/mmm", "property": "band gap and magnetic moments under pressure", "method": {"name": "r²SCAN+U (U = 1.4 eV on Ti and 1 eV on V), from cells of slightly less and more volume with the shape and atoms relaxed, at 0 K", "program": "dft", "known_error": "In our tests of r²SCAN on nine mostly stiff crystals without moments, the gap's dE/d ln V was on average 1.0 eV from the measured one and its dE/dP 7 meV per GPa, though a soft crystal's error per GPa can be many times that, and those tests say nothing of a magnet's slopes."}, "notes": ["The remaining notes are on the crystal's structure and ground state.", "r²SCAN+U can choose the wrong magnetic order, or give one to a crystal that really has none.", "A U can give moments to a compound with one d electron that really has none, as it does the metal SrVO₃, and VO₂, whose ions really pair."], "caution": "The crystal's structure or ground state is in some doubt; see the notes after the results.", "values": {"gap_slope_with_pressure_meV_per_GPa": -26.0, "gap_slope_with_log_volume_eV": 4.27, "least_direct_gap_slope_with_log_volume_eV": 4.27, "log_moment_slope_with_log_volume": 0.81, "hydrostatic_bulk_modulus_GPa": 164}, "structure": {"cell": {"a": 5.67, "c": 7.851}, "sites": [["Ba", "4d", 0, 0.5, 0.25], ["Ti", "2a", 0, 0, 0], ["V", "2b", 0, 0, 0.5], ["O", "4e", 0, 0, 0.263], ["O", "8h", 0.2454, 0.2454, 0]], "relaxed_in": "r²SCAN+U (U = 1.4 eV on Ti and 1 eV on V)", "starting_structure": "a calculated one from the Alexandria database"}, "ground_state": {"method": "r²SCAN+U", "program": "dft", "energy_above_hull_meV_per_atom": 46, "band_gap_eV": 0.71, "magnetic_order": "antiferromagnetic"}, "notes_on_the_results": {"notes": ["With 2% less and more volume (steps of 0.02 in ln V), and the shape and atoms relaxed, in the same magnetic order, the pressure changes by +3.47 and −3.10 GPa, which is a bulk modulus of 164 GPa. Each 1% of volume changes a by 0.35% and c by 0.31%.", "The r²SCAN+U gap changes by −82 meV when squeezed and by +88 meV when stretched, so dE/d ln V is 4.27 eV and dE/dP is −26.0 meV per GPa.", "The gap stays direct, so the least direct gap has nearly the same slope.", "The integral of the spin density's size, which is 0.12 μB per atom, changes by −1.58% when squeezed and by +1.66% when stretched, so d ln m/d ln V is 0.81.", "The remaining notes are on the crystal's structure and ground state.", "The lowest calculated mixture of competing phases rests on the fitted energy of V, with which that metal's compounds are usually off by 0.1 eV for each of its atoms, and seldom by over 0.3. Alloys and other metal-rich compounds of V are left out in r²SCAN+U, and one of them might lower the mixture."]}, "run_times": {"this_property": ["r²SCAN+U relaxation in a fixed cell, 6 runs (20 atoms, 150 k-points, spin-polarised): from 16 s (1 step) to 39 s (4 steps) on 16 vCPUs, summing to 2.7 min.", "r²SCAN+U single point with band energies, 3 runs (20 atoms, 150 k-points, bands at 42 k-points, spin-polarised): 15 to 21 s each on 16 vCPUs, summing to 54 s.", "Together these used 57 vCPU-minutes."]}}